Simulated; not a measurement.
{"material": "ZrC on ZnO(0001)", "family": "contacts to zinc oxide and gallium oxide", "design": {"semiconductor": "ZnO", "face": "(0001)", "contact": "ZrC"}, "name": "ZrC on ZnO(0001)", "semiconductor": "ZnO", "semiconductor_face": "(0001)", "contact": "ZrC", "contact_structure": "rock salt", "contact_space_group": "Fm-3m", "spin": "none, so any magnetic order is left out", "terminating_element": null, "segregated_element": null, "method": "Periodic cells of alternating semiconductor and contact, each with two interfaces and its own orientation of the contact, which takes the strain. The learned potential PET-MAD chose each cell's endings and arrangement. Our DFT code then relaxed all but the semiconductor's middle in r²SCAN (PAW, 480 eV). A barrier joins r²SCAN's Fermi level to the bulk's HSE06 band edges through the electrostatic potential in that middle, with spin–orbit coupling in the valence edge. It is the named face's, and the interface energy is the mean of that face's and the opposite one's. The interface energy is against the bulk semiconductor and the strained contact, whose strain energy is the learned potential's, at the chemical potentials given, which are in the middle of any range that is left free, and against the pure element for any added atoms. That with no reservoir has each cell at the potentials that favour it least, of those that the two crystals allow. A relaxation has settled once its forces are under 0.12 eV/Å and the next step promises under 0.03 eV, or once they are under 0.35 eV/Å and two steps have gained under 0.03 eV.", "check_against_measurements": {"summary": "This method failed its comparison with measurements on such contacts. Against published electron barriers of 28 contacts on ZnO and β-Ga₂O₃, it was 0.57 eV off (root mean square), and 0.28 eV too low on average. The difference between two contacts was 0.75 eV off, which is worse than the 0.25 eV of predicting none, as it makes barriers vary with the metal far more than measured ones do. Compounds and interface energies are unchecked. That comparison came before the search was made to favour stoichiometric faces, and a rerun of most of its cases was still worse than predicting none. The calculated gaps of ZnO and β-Ga₂O₃ are only 2.50 and 4.19 eV, against a measured 3.35 (as quoted in Allen's thesis, University of Canterbury, 2008) and 4.88 (as quoted by Mock et al., Physical Review B 96, 245205, 2017), so hole barriers are probably too low. So these values are this method's, and aren't known to be a real contact's.", "properties": {}}, "notes": ["on this polar face the barrier is rough, as the potential's slope in the semiconductor's middle is followed in a straight line to the face", "every interface is clean and at 0 K; the search lets the outer 3 to 4 Å of each crystal mix, which for a reactive metal can take up most or all of the contact, as that may be only 11 Å thick", "the search is short and can miss the lowest arrangement, and the barriers have no image lowering or band bending", "the k-mesh is shifted to leave out the zone's centre, so states at a band's very edge aren't sampled; a negative barrier means that the Fermi level lies in the band, and its size is rough", "VASP supplied the band edges' small steps from the k-mesh to the true extrema, and the spin–orbit shift", "in choosing the cells, any more or less O than a stoichiometric face has was priced at whichever end of the semiconductor's range of chemical potentials favours it least", "the search could add or remove outer atoms, so the element that meets the contact needn't be the one that usually ends this face"], "caution": "Some of these results are doubtful; see the notes after them.", "electron_barrier_eV": -0.01, "hole_barrier_eV": 2.51, "hse06_band_gap_eV": 2.5, "interface_energy_J_per_m2": -3.49, "interface_energy_with_no_reservoir_J_per_m2": -0.49, "values_are": "means over the cells", "cells_without_a_result": 0, "barrier_standard_error_eV": 0.49, "barrier_standard_error_is": "from these cells' scatter", "chemical_potentials_against_the_elements_eV": {"Zn": -1.64, "O": -1.64, "Zr": -1.07, "C": -1.07}, "cells": [{"contact_face": "(111)", "contact_strains_percent": [-2.8, -2.8], "area_angstrom2": 27.3, "formula": "C12O28Zn25Zr17", "electron_barrier_eV": 0.49, "hole_barrier_eV": 2.01, "interface_energy_J_per_m2": -3.51, "rough_electron_barrier_at_the_opposite_face_eV": -0.24, "depth_of_the_deepest_atom_whose_bonding_differs_from_the_bulks_angstrom": 5.2, "k_mesh": [6, 6, 1], "largest_force_eV_per_angstrom": 0.12, "relaxation_settled": true, "thickest_mixed_layer_angstrom": 1.6, "contact_atoms": 29, "contact_atoms_over_3.6_angstrom_from_the_semiconductors": 15, "structure_from_the_learned_potential": {"lattice_angstrom": [[0.0, 5.61, 0.0], [-4.858, -2.805, 0.0], [1.621, 1.125, 38.785]], "species": ["Zr", "Zr", "Zr", "C", "C", "C", "Zr", "Zr", "Zr", "O", "O", "O", "Zr", "O", "Zn", "Zn", "Zn", "O", "O", "O", "Zn", "Zn", "Zn", "O", "O", "O", "Zn", "Zn", "Zn", "O", "O", "O", "Zn", "Zn", "Zn", "O", "O", "O", "Zn", "Zn", "Zn", "O", "O", "O", "Zn", "Zn", "Zn", "O", "O", "O", "Zn", "Zn", "Zn", "Zn", "Zn", "Zn", "O", "O", "O", "Zn", "Zr", "O", "O", "O", "Zr", "Zr", "Zr", "C", "C", "C", "Zr", "Zr", "Zr", "C", "C", "C", "Zr", "Zr", "Zr", "C", "C", "C"], "cartesian_positions_angstrom": [[-1.637, 4.488, -17.267], [-3.253, 1.677, -17.262], [-4.879, -1.128, -17.262], [-3.258, 3.549, -15.795], [-4.876, 0.745, -15.795], [-1.636, 0.746, -15.795], [-1.64, 2.657, -14.551], [-4.884, 2.601, -14.549], [-3.25, -0.202, -14.55], [-1.637, 4.651, -13.288], [-3.08, 1.559, -13.21], [-0.198, 1.571, -13.201], [-1.634, 0.905, -11.858], [-1.761, 2.403, -10.653], [-3.83, 2.253, -10.101], [-4.128, -0.534, -10.096], [-1.516, 4.38, -10.084], [-4.799, -0.909, -8.209], [-3.291, 1.894, -8.179], [-1.615, 4.626, -8.105], [-1.614, 2.731, -7.542], [-0.029, 0.038, -7.483], [-3.205, 0.03, -7.475], [-3.232, 0.007, -5.527], [-0.006, 0.009, -5.532], [-1.617, 2.79, -5.565], [0.0, 1.878, -4.895], [-1.617, 4.655, -4.905], [-3.238, 1.88, -4.898], [0.0, 1.87, -2.929], [-1.619, 4.675, -2.929], [-3.239, 1.87, -2.929], [-3.239, 0.0, -2.296], [0.0, 0.0, -2.296], [-1.619, 2.805, -2.296], [-3.239, 0.0, -0.316], [0.0, 0.0, -0.316], [-1.619, 2.805, -0.316], [0.0, 1.87, 0.316], [-1.619, 4.675, 0.316], [-3.239, 1.87, 0.316], [0.0, 1.87, 2.296], [-1.619, 4.675, 2.296], [-3.239, 1.87, 2.296], [-3.239, 0.0, 2.929], [0.0, 0.0, 2.929], [-1.619, 2.805, 2.929], [-3.225, 0.017, 4.937], [-0.004, -0.019, 4.934], [-1.646, 2.816, 4.94], [-0.005, 1.872, 5.326], [-1.626, 4.679, 5.676], [-3.246, 1.871, 5.734], [-2.22, 3.176, 7.769], [-0.016, 4.923, 7.77], [-2.615, 0.32, 7.786], [-4.633, -2.684, 9.537], [-1.631, 2.541, 9.525], [-3.463, 0.139, 9.537], [-3.239, 1.872, 10.422], [-0.006, 1.87, 10.427], [-4.816, 0.795, 12.024], [-3.391, -1.852, 12.024], [-1.54, 1.05, 12.021], [-3.239, -0.004, 13.315], [-1.637, 2.818, 13.313], [-0.024, 5.6, 13.314], [-3.251, 1.868, 14.553], [-1.632, -0.937, 14.564], [-4.87, -0.938, 14.562], [-3.255, -1.872, 16.03], [-4.87, 0.931, 16.03], [-1.631, 0.936, 16.03], [-4.872, -2.807, 17.38], [-1.632, 2.802, 17.38], [-3.253, -0.003, 17.38], [-3.253, 1.868, 18.778], [-4.872, -0.936, 18.777], [-1.634, -0.936, 18.776], [-1.634, 0.933, 20.17], [-3.254, -1.872, 20.17], [-4.873, 0.932, 20.17]]}, "structure_relaxed_in_r2scan": {"lattice_angstrom": [[0.0, 5.61, 0.0], [-4.858, -2.805, 0.0], [1.754, 1.076, 38.829]], "species": ["Zr", "Zr", "Zr", "C", "C", "C", "Zr", "Zr", "Zr", "O", "O", "O", "Zr", "O", "Zn", "Zn", "Zn", "O", "O", "O", "Zn", "Zn", "Zn", "O", "O", "O", "Zn", "Zn", "Zn", "O", "O", "O", "Zn", "Zn", "Zn", "O", "O", "O", "Zn", "Zn", "Zn", "O", "O", "O", "Zn", "Zn", "Zn", "O", "O", "O", "Zn", "Zn", "Zn", "Zn", "Zn", "Zn", "O", "O", "O", "Zn", "Zr", "O", "O", "O", "Zr", "Zr", "Zr", "C", "C", "C", "Zr", "Zr", "Zr", "C", "C", "C", "Zr", "Zr", "Zr", "C", "C", "C"], "cartesian_positions_angstrom": [[-1.713, 4.508, -17.321], [-3.328, 1.695, -17.316], [-4.956, -1.109, -17.316], [-3.331, 3.567, -15.836], [-4.952, 0.763, -15.837], [-1.713, 0.765, -15.846], [-1.713, 2.67, -14.605], [-4.952, 2.621, -14.601], [-3.334, -0.182, -14.603], [-1.712, 4.675, -13.358], [-3.179, 1.594, -13.306], [-0.254, 1.588, -13.295], [-1.726, 0.918, -11.919], [-1.591, 2.358, -10.62], [-3.767, 2.046, -10.047], [-4.267, -0.577, -10.103], [-1.569, 4.404, -10.105], [-4.78, -0.917, -8.178], [-3.25, 1.89, -8.126], [-1.588, 4.623, -8.111], [-1.579, 2.746, -7.534], [-0.008, 0.033, -7.497], [-3.176, 0.013, -7.489], [-3.217, 0.003, -5.526], [0.008, 0.007, -5.53], [-1.602, 2.791, -5.549], [0.017, 1.875, -4.898], [-1.602, 4.659, -4.905], [-3.226, 1.876, -4.904], [0.0, 1.87, -2.929], [-1.619, 4.675, -2.929], [-3.239, 1.87, -2.929], [-3.239, 0.0, -2.296], [0.0, 0.0, -2.296], [-1.619, 2.805, -2.296], [-3.239, 0.0, -0.316], [0.0, 0.0, -0.316], [-1.619, 2.805, -0.316], [0.0, 1.87, 0.316], [-1.619, 4.675, 0.316], [-3.239, 1.87, 0.316], [0.0, 1.87, 2.296], [-1.619, 4.675, 2.296], [-3.239, 1.87, 2.296], [-3.239, 0.0, 2.929], [0.0, 0.0, 2.929], [-1.619, 2.805, 2.929], [-3.263, 0.045, 4.945], [-0.049, 0.014, 4.882], [-1.654, 2.871, 4.882], [-0.035, 1.922, 5.59], [-1.639, 4.711, 5.67], [-3.28, 1.916, 5.635], [-1.594, 2.327, 7.559], [0.379, 6.0, 7.556], [-2.09, -0.716, 8.179], [-4.745, -2.705, 9.553], [-1.54, 2.552, 9.576], [-3.299, -0.125, 9.577], [-3.269, 1.754, 9.792], [0.027, 1.825, 10.554], [-4.792, 0.734, 12.11], [-3.355, -1.847, 12.141], [-1.447, 0.996, 12.136], [-3.185, -0.031, 13.363], [-1.59, 2.781, 13.364], [0.039, 5.567, 13.372], [-3.197, 1.837, 14.612], [-1.581, -0.968, 14.614], [-4.818, -0.966, 14.631], [-3.203, -1.899, 16.099], [-4.818, 0.897, 16.097], [-1.575, 0.907, 16.099], [-4.82, -2.838, 17.412], [-1.58, 2.776, 17.413], [-3.198, -0.029, 17.412], [-3.198, 1.84, 18.807], [-4.818, -0.966, 18.809], [-1.58, -0.966, 18.807], [-1.581, 0.904, 20.192], [-3.198, -1.9, 20.19], [-4.816, 0.906, 20.191]]}}, {"contact_face": "(111)", "contact_strains_percent": [-2.8, -2.8], "area_angstrom2": 63.6, "formula": "C28O64Zn56Zr38", "electron_barrier_eV": -0.5, "hole_barrier_eV": 3.0, "interface_energy_J_per_m2": -3.47, "rough_electron_barrier_at_the_opposite_face_eV": 0.15, "depth_of_the_deepest_atom_whose_bonding_differs_from_the_bulks_angstrom": 5.6, "k_mesh": [4, 4, 1], "largest_force_eV_per_angstrom": 0.063, "relaxation_settled": true, "thickest_mixed_layer_angstrom": 2.2, "contact_atoms": 66, "contact_atoms_over_3.6_angstrom_from_the_semiconductors": 35, "structure_from_the_learned_potential": {"lattice_angstrom": [[-1.619, 8.415, 0.0], [-6.478, -5.61, 0.0], [0.673, -1.322, 37.839]], "species": ["Zr", "Zr", "Zr", "Zr", "Zr", "Zr", "Zr", "C", "C", "C", "C", "C", "C", "C", "Zr", "Zr", "Zr", "Zr", "Zr", "Zr", "Zr", "O", "O", "O", "O", "O", "O", "Zn", "Zr", "Zn", "O", "O", "Zn", "Zn", "Zn", "Zn", "Zn", "O", "O", "O", "O", "O", "O", "O", "Zn", "Zn", "Zn", "Zn", "Zn", "Zn", "Zn", "O", "O", "O", "O", "O", "O", "O", "Zn", "Zn", "Zn", "Zn", "Zn", "Zn", "Zn", "O", "O", "O", "O", "O", "O", "O", "Zn", "Zn", "Zn", "Zn", "Zn", "Zn", "Zn", "O", "O", "O", "O", "O", "O", "O", "Zn", "Zn", "Zn", "Zn", "Zn", "Zn", "Zn", "O", "O", "O", "O", "O", "O", "O", "Zn", "Zn", "Zn", "Zn", "Zn", "Zn", "Zn", "O", "O", "O", "O", "O", "O", "O", "Zn", "Zn", "Zn", "Zn", "Zn", "Zn", "Zn", "Zn", "Zn", "Zn", "Zn", "O", "O", "O", "O", "O", "O", "O", "Zr", "Zn", "Zn", "Zn", "Zr", "O", "O", "O", "O", "O", "O", "O", "Zr", "Zr", "Zr", "Zr", "Zr", "Zr", "Zr", "C", "C", "C", "C", "C", "C", "C", "Zr", "Zr", "Zr", "Zr", "Zr", "Zr", "Zr", "C", "C", "C", "C", "C", "C", "C", "Zr", "Zr", "Zr", "Zr", "Zr", "Zr", "Zr", "C", "C", "C", "C", "C", "C", "C"], "cartesian_positions_angstrom": [[-1.907, 1.183, -16.38], [-7.449, 1.97, -16.374], [-3.992, 6.37, -16.372], [-4.922, -0.03, -16.358], [-4.45, 3.177, -16.344], [-1.441, 4.376, -16.342], [-5.373, -3.231, -16.324], [-3.079, -0.298, -14.97], [-2.136, 6.086, -14.943], [-6.497, -4.674, -14.933], [-5.62, 1.7, -14.906], [-2.594, 2.916, -14.892], [-5.151, 4.909, -14.871], [-6.075, -1.514, -14.882], [-1.176, -0.536, -13.758], [-4.182, -1.688, -13.611], [-6.269, 3.365, -13.591], [-3.322, 4.658, -13.562], [-3.752, 1.428, -13.556], [-0.82, 2.637, -13.569], [-6.779, 0.208, -13.555], [-4.935, -0.016, -12.554], [-4.409, 3.134, -12.535], [-1.89, 1.078, -12.54], [-2.311, -1.849, -12.485], [-7.591, 1.907, -12.416], [-1.467, 4.371, -12.433], [-5.229, -3.268, -11.44], [-1.562, -0.978, -10.576], [-1.858, 4.048, -10.226], [-3.262, -0.081, -10.325], [-3.159, 5.501, -10.253], [-6.752, 2.948, -10.072], [-4.809, -1.297, -10.06], [-4.9, 4.669, -10.005], [-2.976, 1.83, -9.953], [-0.416, 2.006, -9.815], [-1.544, -0.916, -8.365], [-6.504, 1.939, -8.353], [-1.544, 4.617, -8.232], [-4.866, -0.956, -8.131], [-4.858, 4.676, -8.034], [-3.278, 1.848, -8.002], [-6.534, -3.725, -7.909], [-3.15, 5.608, -7.631], [-6.481, 0.052, -7.626], [-3.2, -0.068, -7.557], [-4.911, 2.78, -7.475], [-4.866, -2.799, -7.416], [-1.631, 8.374, -7.464], [-1.692, 2.865, -7.359], [-4.85, -2.802, -5.47], [-6.474, 0.025, -5.626], [-3.228, -0.027, -5.576], [-4.875, 2.8, -5.519], [-0.008, -0.023, -5.527], [-1.637, 2.82, -5.428], [-3.213, 5.618, -5.626], [-6.478, -3.752, -4.895], [-1.604, 4.718, -4.905], [-4.873, -0.913, -4.914], [-6.481, 1.857, -4.891], [-1.634, -0.963, -4.898], [-3.261, 1.835, -4.902], [-4.817, 4.683, -4.916], [-6.478, -3.74, -2.929], [-1.619, 4.675, -2.929], [-4.858, -0.935, -2.929], [-6.478, 1.87, -2.929], [-1.619, -0.935, -2.929], [-3.239, 1.87, -2.929], [-4.858, 4.675, -2.929], [-4.858, -2.805, -2.296], [-6.478, 0.0, -2.296], [-3.239, 0.0, -2.296], [-4.858, 2.805, -2.296], [0.0, 0.0, -2.296], [-1.619, 2.805, -2.296], [-3.239, 5.61, -2.296], [-4.858, -2.805, -0.316], [-6.478, 0.0, -0.316], [-3.239, 0.0, -0.316], [-4.858, 2.805, -0.316], [0.0, 0.0, -0.316], [-1.619, 2.805, -0.316], [-3.239, 5.61, -0.316], [-6.478, -3.74, 0.316], [-1.619, 4.675, 0.316], [-4.858, -0.935, 0.316], [-6.478, 1.87, 0.316], [-1.619, -0.935, 0.316], [-3.239, 1.87, 0.316], [-4.858, 4.675, 0.316], [-6.478, -3.74, 2.296], [-1.619, 4.675, 2.296], [-4.858, -0.935, 2.296], [-6.478, 1.87, 2.296], [-1.619, -0.935, 2.296], [-3.239, 1.87, 2.296], [-4.858, 4.675, 2.296], [-4.858, -2.805, 2.929], [-6.478, 0.0, 2.929], [-3.239, 0.0, 2.929], [-4.858, 2.805, 2.929], [0.0, 0.0, 2.929], [-1.619, 2.805, 2.929], [-3.239, 5.61, 2.929], [-4.862, -2.847, 4.961], [-6.513, 0.002, 4.963], [-3.27, 0.012, 4.912], [-4.787, 2.815, 4.989], [0.003, -0.006, 4.994], [-1.658, 2.854, 4.922], [-3.259, 5.598, 4.936], [-6.553, -3.709, 5.325], [-1.65, 4.667, 5.737], [-4.872, -0.95, 5.28], [-6.408, 1.889, 5.27], [-1.663, -0.95, 5.304], [-3.176, 1.858, 5.863], [-4.89, 4.649, 5.769], [-3.312, 4.686, 7.649], [-2.656, 1.142, 8.1], [-7.384, -0.88, 8.099], [-4.052, -3.405, 8.262], [-6.331, 0.313, 9.213], [-5.004, -4.796, 9.26], [-4.054, -1.818, 9.414], [-1.627, 0.039, 9.407], [-3.788, 2.201, 9.434], [-7.205, -2.446, 9.454], [-3.113, 5.252, 9.543], [-5.657, 2.022, 9.906], [-6.757, -4.293, 10.008], [-2.524, 3.5, 10.19], [-5.724, -1.356, 10.202], [-2.324, -1.541, 10.413], [-5.653, 2.092, 11.942], [-2.317, 6.588, 11.99], [-6.547, -4.278, 12.008], [-3.037, -0.06, 11.994], [-3.44, -2.972, 12.035], [-6.081, -1.074, 12.073], [-2.62, 3.313, 12.1], [-7.244, -2.556, 13.248], [-4.701, -4.517, 13.219], [-6.817, 0.642, 13.253], [-3.761, 1.834, 13.246], [-1.228, -0.14, 13.276], [-3.321, 5.066, 13.276], [-4.23, -1.355, 13.29], [-7.459, 2.4, 14.492], [-4.476, 3.567, 14.491], [-1.451, 4.796, 14.52], [-5.395, -2.84, 14.518], [-4.952, 0.399, 14.504], [-1.939, 1.594, 14.517], [-2.381, -1.616, 14.562], [-5.629, 2.124, 15.964], [-6.55, -4.288, 15.978], [-6.093, -1.083, 15.984], [-2.621, 3.322, 15.981], [-2.154, 6.534, 15.985], [-3.086, 0.12, 15.987], [-3.542, -3.092, 15.986], [-3.313, 5.06, 17.333], [-6.781, 0.65, 17.332], [-1.233, -0.149, 17.334], [-3.778, 1.856, 17.333], [-6.323, 3.856, 17.331], [-7.248, -2.556, 17.331], [-4.24, -1.355, 17.334], [-7.474, 2.39, 18.726], [-4.472, 3.59, 18.729], [-5.397, -2.822, 18.728], [-1.465, 4.791, 18.728], [-2.389, -1.617, 18.726], [-4.933, 0.386, 18.728], [-1.926, 1.589, 18.729], [-2.158, 6.527, 20.115], [-5.623, 2.119, 20.128], [-6.55, -4.293, 20.122], [-2.622, 3.316, 20.124], [-3.545, -3.087, 20.12], [-6.094, -1.088, 20.117], [-3.085, 0.12, 20.123]]}, "structure_relaxed_in_r2scan": {"lattice_angstrom": [[-1.619, 8.415, 0.0], [-6.478, -5.61, 0.0], [0.722, -1.311, 37.764]], "species": ["Zr", "Zr", "Zr", "Zr", "Zr", "Zr", "Zr", "C", "C", "C", "C", "C", "C", "C", "Zr", "Zr", "Zr", "Zr", "Zr", "Zr", "Zr", "O", "O", "O", "O", "O", "O", "Zn", "Zr", "Zn", "O", "O", "Zn", "Zn", "Zn", "Zn", "Zn", "O", "O", "O", "O", "O", "O", "O", "Zn", "Zn", "Zn", "Zn", "Zn", "Zn", "Zn", "O", "O", "O", "O", "O", "O", "O", "Zn", "Zn", "Zn", "Zn", "Zn", "Zn", "Zn", "O", "O", "O", "O", "O", "O", "O", "Zn", "Zn", "Zn", "Zn", "Zn", "Zn", "Zn", "O", "O", "O", "O", "O", "O", "O", "Zn", "Zn", "Zn", "Zn", "Zn", "Zn", "Zn", "O", "O", "O", "O", "O", "O", "O", "Zn", "Zn", "Zn", "Zn", "Zn", "Zn", "Zn", "O", "O", "O", "O", "O", "O", "O", "Zn", "Zn", "Zn", "Zn", "Zn", "Zn", "Zn", "Zn", "Zn", "Zn", "Zn", "O", "O", "O", "O", "O", "O", "O", "Zr", "Zn", "Zn", "Zn", "Zr", "O", "O", "O", "O", "O", "O", "O", "Zr", "Zr", "Zr", "Zr", "Zr", "Zr", "Zr", "C", "C", "C", "C", "C", "C", "C", "Zr", "Zr", "Zr", "Zr", "Zr", "Zr", "Zr", "C", "C", "C", "C", "C", "C", "C", "Zr", "Zr", "Zr", "Zr", "Zr", "Zr", "Zr", "C", "C", "C", "C", "C", "C", "C"], "cartesian_positions_angstrom": [[-1.933, 1.176, -16.384], [-7.476, 1.961, -16.371], [-4.014, 6.365, -16.375], [-4.946, -0.039, -16.361], [-4.477, 3.166, -16.359], [-1.469, 4.372, -16.343], [-5.402, -3.235, -16.34], [-3.114, -0.317, -14.955], [-2.165, 6.084, -14.928], [-6.534, -4.691, -14.922], [-5.656, 1.699, -14.888], [-2.608, 2.902, -14.89], [-5.18, 4.889, -14.87], [-6.109, -1.51, -14.871], [-1.212, -0.546, -13.755], [-4.214, -1.689, -13.631], [-6.282, 3.382, -13.637], [-3.341, 4.645, -13.567], [-3.785, 1.426, -13.557], [-0.841, 2.623, -13.596], [-6.811, 0.202, -13.536], [-4.966, -0.032, -12.543], [-4.438, 3.126, -12.549], [-1.923, 1.082, -12.545], [-2.35, -1.873, -12.486], [-7.73, 1.86, -12.301], [-1.5, 4.349, -12.427], [-5.205, -3.326, -11.439], [-1.494, -0.991, -10.639], [-1.921, 4.028, -10.254], [-3.206, -0.092, -10.324], [-3.155, 5.519, -10.253], [-6.723, 2.997, -10.027], [-4.768, -1.315, -10.053], [-4.858, 4.612, -9.994], [-2.941, 1.817, -9.97], [-0.376, 2.109, -9.775], [-1.504, -0.91, -8.373], [-6.493, 1.943, -8.338], [-1.535, 4.631, -8.216], [-4.841, -0.944, -8.119], [-4.828, 4.69, -8.002], [-3.263, 1.838, -8.0], [-6.521, -3.7, -7.862], [-3.13, 5.632, -7.632], [-6.464, 0.049, -7.632], [-3.162, -0.073, -7.571], [-4.887, 2.787, -7.487], [-4.841, -2.788, -7.41], [-1.62, 8.397, -7.475], [-1.699, 2.88, -7.36], [-4.838, -2.796, -5.453], [-6.462, 0.027, -5.616], [-3.212, -0.027, -5.573], [-4.868, 2.8, -5.517], [0.002, -0.018, -5.525], [-1.636, 2.826, -5.421], [-3.201, 5.625, -5.611], [-6.472, -3.744, -4.904], [-1.593, 4.723, -4.907], [-4.859, -0.905, -4.918], [-6.474, 1.861, -4.895], [-1.619, -0.956, -4.899], [-3.256, 1.835, -4.907], [-4.805, 4.685, -4.921], [-6.478, -3.74, -2.929], [-1.619, 4.675, -2.929], [-4.858, -0.935, -2.929], [-6.478, 1.87, -2.929], [-1.619, -0.935, -2.929], [-3.239, 1.87, -2.929], [-4.858, 4.675, -2.929], [-4.858, -2.805, -2.296], [-6.478, 0.0, -2.296], [-3.239, 0.0, -2.296], [-4.858, 2.805, -2.296], [0.0, 0.0, -2.296], [-1.619, 2.805, -2.296], [-3.239, 5.61, -2.296], [-4.858, -2.805, -0.316], [-6.478, 0.0, -0.316], [-3.239, 0.0, -0.316], [-4.858, 2.805, -0.316], [0.0, 0.0, -0.316], [-1.619, 2.805, -0.316], [-3.239, 5.61, -0.316], [-6.478, -3.74, 0.316], [-1.619, 4.675, 0.316], [-4.858, -0.935, 0.316], [-6.478, 1.87, 0.316], [-1.619, -0.935, 0.316], [-3.239, 1.87, 0.316], [-4.858, 4.675, 0.316], [-6.478, -3.74, 2.296], [-1.619, 4.675, 2.296], [-4.858, -0.935, 2.296], [-6.478, 1.87, 2.296], [-1.619, -0.935, 2.296], [-3.239, 1.87, 2.296], [-4.858, 4.675, 2.296], [-4.858, -2.805, 2.929], [-6.478, 0.0, 2.929], [-3.239, 0.0, 2.929], [-4.858, 2.805, 2.929], [0.0, 0.0, 2.929], [-1.619, 2.805, 2.929], [-3.239, 5.61, 2.929], [-4.842, -2.886, 4.893], [-6.594, 0.014, 4.882], [-3.441, -0.082, 4.926], [-4.81, 2.807, 4.993], [-0.046, 0.013, 4.995], [-1.695, 2.796, 4.892], [-3.306, 5.642, 4.885], [-6.525, -3.652, 5.359], [-1.703, 4.669, 5.676], [-5.046, -1.055, 5.832], [-6.441, 1.87, 5.217], [-1.756, -0.899, 5.272], [-3.216, 1.763, 5.803], [-4.871, 4.69, 5.809], [-3.001, 4.811, 7.695], [-2.668, 1.106, 8.092], [-6.714, -1.171, 7.737], [-4.007, -3.257, 8.156], [-6.254, 0.374, 9.184], [-4.92, -4.726, 9.203], [-4.006, -1.774, 9.49], [-1.571, 0.053, 9.393], [-3.704, 2.211, 9.437], [-7.124, -2.436, 9.451], [-3.129, 5.265, 9.569], [-5.597, 2.074, 9.845], [-6.673, -4.274, 9.937], [-2.424, 3.54, 10.131], [-5.723, -1.253, 10.166], [-2.277, -1.513, 10.396], [-5.623, 2.108, 11.93], [-2.28, 6.589, 12.026], [-6.526, -4.277, 12.023], [-3.008, -0.035, 12.027], [-3.427, -2.979, 12.079], [-6.046, -1.07, 12.084], [-2.583, 3.335, 12.086], [-7.222, -2.556, 13.22], [-4.677, -4.518, 13.197], [-6.792, 0.645, 13.225], [-3.737, 1.835, 13.211], [-1.202, -0.137, 13.269], [-3.3, 5.058, 13.258], [-4.211, -1.356, 13.274], [-7.435, 2.404, 14.481], [-4.449, 3.569, 14.476], [-1.426, 4.802, 14.499], [-5.371, -2.836, 14.5], [-4.927, 0.407, 14.487], [-1.919, 1.6, 14.495], [-2.359, -1.61, 14.551], [-5.608, 2.123, 15.952], [-6.529, -4.285, 15.968], [-6.075, -1.082, 15.971], [-2.602, 3.324, 15.968], [-2.136, 6.534, 15.974], [-3.066, 0.123, 15.974], [-3.525, -3.088, 15.976], [-3.293, 5.061, 17.294], [-6.759, 0.656, 17.293], [-1.211, -0.146, 17.296], [-3.758, 1.858, 17.294], [-6.303, 3.86, 17.295], [-7.228, -2.552, 17.293], [-4.221, -1.352, 17.296], [-7.456, 2.391, 18.683], [-4.454, 3.594, 18.685], [-5.378, -2.819, 18.686], [-1.443, 4.792, 18.683], [-2.37, -1.615, 18.682], [-4.914, 0.39, 18.682], [-1.907, 1.591, 18.682], [-2.138, 6.53, 20.068], [-5.604, 2.123, 20.075], [-6.531, -4.29, 20.072], [-2.602, 3.321, 20.079], [-3.53, -3.086, 20.072], [-6.074, -1.086, 20.073], [-3.068, 0.122, 20.08]]}}], "notes_on_the_results": {"notes": ["in cells 1 and 2 one or more of the contact's atoms have at least four O neighbours, as in their oxide, which the mixed layer's thickness can miss; the barrier is that of this reacted interface", "in cells 1 and 2 the two interfaces together hold much more O than the semiconductor's formula gives, as the search could add and remove atoms; a real contact with less O to draw on could have another barrier", "at electron barriers under 0.37 eV the Fermi level is inside r²SCAN's own conduction band, whose electrons may hold the barrier up", "in all of its cells the two crystals have mixed, so the interface isn't abrupt: the barrier there is that of the mixed layer found, and not of the contact's own crystal and face, and the interface energy includes the heat of that reaction, as far as this thin cell and short search let it go", "the search could add or remove atoms at the chemical potentials given, as if from a reservoir, and the interface energy includes what that gained; had the two crystals been their only source, with pure elements left over, the same cells would give −0.49 J/m², or less if those elements reacted in turn"]}, "run_times": ["structure search with the learned potential PET-MAD, 2 runs (82 to 186 atoms): 530 to 1,183 s each on 16 vCPUs (AMD EPYC).", "r²SCAN relaxation in our DFT code, 2 runs (82 to 186 atoms): 288 to 590 s each on 16 vCPUs (AMD EPYC, Intel Xeon).", "r²SCAN single point in our DFT code (82 atoms): 170 s on 16 vCPUs (AMD EPYC).", "r²SCAN single point in our DFT code (186 atoms): 254 s on 16 vCPUs (AMD EPYC)."]}